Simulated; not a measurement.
{"formula": "C22H13ClN2", "space_group": "P-1", "property": "refractive index and optical absorption", "method": {"name": "r²SCAN+rVV10 by independent particles, moved to HSE06's gap, without excitons, local fields, phonons or spin–orbit coupling", "program": "dft", "known_error": "In our tests on three crystals of molecules or rare-gas atoms the refractive index was 6 to 9% too high, partly because their relaxed cells are denser than the measured ones."}, "notes": ["Local fields, which are strong in a molecule or a molecular ion, would lower the index most along its bonds, and can halve the birefringence.", "The onsets rest on HSE06's gap, which is too narrow in such crystals, and leave out excitons, which lower a real edge and so take back much of that error, or reverse it. In our two tests, that gap lay 0.3 and 0.4 eV above the measured edge of absorption.", "Coordinates of k are in the reciprocal axes of the conventional cell.", "The remaining notes are on the crystal's structure and ground state.", "In a crystal of molecules, the gap in r²SCAN+rVV10 was typically 35 to 45% narrower than by G₀W₀ in our tests."], "structure": {"cell": {"a": 8.771, "b": 9.695, "c": 10.744, "alpha": 71.72, "beta": 81.68, "gamma": 63.86}, "sites": [["C", "2i", 0.0097, 0.2158, 0.3643], ["C", "2i", 0.0158, 0.5848, 0.1375], ["C", "2i", 0.0191, 0.8206, 0.166], ["C", "2i", 0.037, 0.0607, 0.7675], ["C", "2i", 0.0551, 0.2878, 0.8085], ["C", "2i", 0.071, 0.9644, 0.7066], ["C", "2i", 0.1038, 0.8574, 0.6318], ["C", "2i", 0.1589, 0.5645, 0.057], ["C", "2i", 0.1604, 0.8021, 0.0812], ["C", "2i", 0.1702, 0.6467, 0.4947], ["C", "2i", 0.1747, 0.1721, 0.2946], ["C", "2i", 0.1947, 0.1559, 0.1677], ["C", "2i", 0.2173, 0.53, 0.4275], ["C", "2i", 0.2294, 0.6748, 0.027], ["C", "2i", 0.271, 0.7327, 0.4805], ["C", "2i", 0.3159, 0.1493, 0.3582], ["C", "2i", 0.3527, 0.1183, 0.106], ["C", "2i", 0.3547, 0.5057, 0.344], ["C", "2i", 0.4074, 0.7116, 0.3901], ["C", "2i", 0.4449, 0.6005, 0.3239], ["C", "2i", 0.4742, 0.1092, 0.2974], ["C", "2i", 0.4928, 0.0937, 0.1709], ["H", "2i", 0.0381, 0.5016, 0.8392], ["H", "2i", 0.0862, 0.1771, 0.1156], ["H", "2i", 0.1636, 0.2742, 0.7427], ["H", "2i", 0.1419, 0.4627, 0.4402], ["H", "2i", 0.2161, 0.4611, 0.0192], ["H", "2i", 0.2173, 0.8858, 0.063], ["H", "2i", 0.3001, 0.1613, 0.4568], ["H", "2i", 0.3398, 0.66, 0.9631], ["H", "2i", 0.3652, 0.1113, 0.006], ["H", "2i", 0.3924, 0.4172, 0.2911], ["H", "2i", 0.3835, 0.9365, 0.8766], ["H", "2i", 0.4179, 0.9079, 0.6516], ["H", "2i", 0.4786, 0.7827, 0.3757], ["N", "2i", 0.0277, 0.6794, 0.5696], ["N", "2i", 0.2382, 0.8342, 0.5527], ["Cl", "2i", 0.3902, 0.4263, 0.7902]], "relaxed_in": "r²SCAN+rVV10", "starting_structure": "a measured one from the Crystallography Open Database"}, "values": {"refractive_index_at_long_wavelengths": 1.99, "electronic_permittivity": 4.06, "refractive_index_at_589_nm": 2.15, "refractive_index_at_589_nm_by_polarisation": {"at 52° from c": 1.62, "at 21° from a": 2.04, "at 38° from c": 2.79}, "birefringence_at_long_wavelengths": 0.84, "birefringence_at_589_nm": 1.169, "abbe_number": 6.0, "onset_of_direct_absorption_at_1_per_μm_eV": 2.85, "onset_above_band_gap_eV": 0.1, "onset_of_direct_absorption_at_10_per_μm_eV": 3.06, "direct_absorption_at_589_nm_per_μm": 0, "efficiency_of_an_ideal_solar_cell_0.5_μm_thick_by_direct_absorption_percent": 6.1}, "ground_state": {"method": "r²SCAN+rVV10", "program": "dft", "energy_above_hull_meV_per_atom": 288, "magnetic_order": "none"}, "notes_on_the_results": {"notes": ["Every transition is moved up by 0.60 eV, which makes the least direct gap 2.78 eV, as in HSE06. The band gap in HSE06 is 2.75 eV, and without phonons nothing is absorbed between the two.", "The transition across r²SCAN+rVV10's least direct gap, at the zone-boundary point k = (0.5, 0, 0), is forbidden or nearly so: its Kane energy 2|p|²/m is under 0.01 eV. The first transition at that point whose mean Kane energy is 1 eV or more lies 0.38 eV higher.", "Some polarisation reaches 1 per μm at 2.81 eV, and at 3.27 eV all of them do, a spread of 0.45 eV. The first polarisation lies at 38° from c and the last at 54° from c, 85° apart.", "Up to 10 eV, the mean ε₂, smoothed by 0.1 eV, has peaks of 9.2 at 3.2 eV, 5.2 at 4.2 eV, 4.4 at 6.0 eV and 2.0 at 7.9 eV.", "The mean indices, the absorption, its onsets and the efficiency are from n and k averaged over the three principal polarisations, whose permittivities are the eigenvalues of the complex tensor. The electronic permittivity is the mean of those eigenvalues in the static limit, and so needn't be the mean index squared.", "Sunlight (AM1.5G) offers 3.6 mA/cm² above the band gap of 2.75 eV, of which a film 500 nm thick on a mirror, with no reflection at its front, absorbs 2.7. With only the radiative loss of a perfect absorber with that gap, a film's efficiency would be 6.1%.", "The remaining notes are on the crystal's structure and ground state.", "Its volume ends 6% smaller than in the measured structure from which it began. The calculation leaves out thermal and zero-point expansion."]}, "run_times": {"this_property": ["HSE06 single point with band energies (76 atoms, 12 k-points, bands at 6 k-points): 55 s on 32 vCPUs (Intel Xeon).", "r²SCAN+rVV10 single point with independent-particle optics (76 atoms, 36 k-points, 304 bands, k·p interpolation between the k-points): 60 s on 16 vCPUs (AMD EPYC).", "r²SCAN+rVV10 single point with independent-particle optics (76 atoms, 36 k-points, 1 k-point for the optics, 99 empty bands): 45 s on 16 vCPUs (AMD EPYC).", "Together these used 57 vCPU-minutes."]}}